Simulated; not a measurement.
{"formula": "Tl2BrF3", "space_group": "C2/m", "property": "effective masses", "method": {"name": "r²SCAN+rVV10 without spin–orbit coupling or phonons, as the bare bands' conductivity masses, averaged over each edge's carriers at 300 K", "program": "The DFT code and BoltzTraP2 26.3.1", "known_error": "We have no test on bands as narrow as its holes', whose masses depend strongly on the functional, and whose real carriers often hop as small polarons, while in our tests the electrons' masses of 12 semiconductors were 8% off HSE06's."}, "notes": ["The layers lie in the ab plane.", "A carrier's mass is the harmonic mean over directions.", "The distance to the next band is the least at one k-point, among the states within 0.1 eV of the edge.", "Spin–orbit coupling on its heavy atoms can change the masses markedly.", "Coordinates of k are in the reciprocal axes of the conventional cell.", "The remaining notes are on the crystal's structure and ground state.", "The gap of a halide in r²SCAN+rVV10 is typically 25 to 35% too narrow, by our tests."], "caution": "Some of these results are doubtful; see the notes after them.", "structure": {"cell": {"a": 16.909, "b": 4.37, "c": 8.083, "beta": 120.25}, "sites": [["Tl", "4i", 0.1199, 0, 0.1951], ["Tl", "4i", 0.3831, 0, 0.1863], ["Br", "4i", 0.1689, 0, 0.5484], ["F", "4i", 0.0265, 0, 0.8719], ["F", "4i", 0.2073, 0, 0.0737], ["F", "4i", 0.3947, 0, 0.8667]], "relaxed_in": "r²SCAN+rVV10", "starting_structure": "a calculated one from the Alexandria database"}, "values": {"electron_mass_mₑ": 0.65, "electron_masses_by_direction_mₑ": {"at 13° from [10−1]": 0.55, "along b": 0.7, "at 28° from the normal to the bc plane": 0.75}, "electron_mass_within_layers_mₑ": 0.64, "electron_density_of_states_mass_mₑ": 0.63, "effective_density_of_conduction_states_at_300_K_per_cm3": 1.3e+19, "conduction_bottom_at": "zone-boundary point k = (1, 0, −0.5)", "distance_to_the_next_conduction_band_eV": 0.84, "hole_mass_mₑ": 3.3, "hole_masses_by_direction_mₑ": {"at 3° from c": 2.0, "along b": 2.5, "at 3° from the normal to the bc plane": 47}, "hole_mass_within_layers_mₑ": 3.6, "hole_density_of_states_mass_mₑ": 5.5, "effective_density_of_valence_states_at_300_K_per_cm3": 3.2e+20, "valence_top_at": "Γ", "distance_to_the_next_valence_band_eV": 0.25}, "ground_state": {"method": "r²SCAN+rVV10", "program": "dft", "energy_above_hull_meV_per_atom": 7, "magnetic_order": "none"}, "notes_on_the_results": {"notes": ["With spin–orbit coupling the valence top is at a point near k = (0.58, 0, 0.04), so the holes' masses may differ from these."]}, "run_times": {"this_property": ["r²SCAN+rVV10 single point with band energies, 5 runs (12 atoms, 48 k-points): from 7 s (bands at 296 k-points) to 14 s (bands at 320 k-points) on 16 vCPUs (AMD EPYC), summing to 54 s.", "r²SCAN+rVV10 single point with band energies (12 atoms, 48 k-points, bands at 1 k-point): 10 s on 4 vCPUs (AMD EPYC).", "BoltzTraP2, band interpolation and Boltzmann transport (12 atoms, 4 bands, 580 irreducible k-points): 5 s on 4 vCPUs (Intel Xeon).", "Together these used 15 vCPU-minutes."]}}